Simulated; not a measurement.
{"formula": "Ba2Eu2Sb2O", "space_group": "I4/mmm", "property": "electric field gradients and quadrupole couplings", "method": {"name": "r²SCAN+rVV10", "program": "dft", "known_error": "In our tests on 74 crystals, none a known magnet or with a U, 83 quadrupole couplings lay typically 10% from the measured ones, but small ones can be far off, and in four salts with nearly degenerate d orbitals Fe's Mössbauer splittings were mostly 1.6 to 3 times too large."}, "notes": ["The gradients are for atoms at rest. Vzz is the tensor's principal value of largest size. A coupling is the size of eQVzz/h, for the isotope's tabulated quadrupole moment Q (Stone, IAEA, INDC(NDS)-0833, 2021).", "Spin–orbit coupling is left out, which can move the gradients at and beside Eu and Sb. In our tests it moved some heavy elements' by next to nothing, and Bi's in Bi₂Se₃ by over half.", "We haven't compared a gradient at Eu with measurement, so the known error doesn't cover it.", "The gradients are those of the magnetic state, whose order, uneven filling of the orbitals or slight distortion can give a site a gradient or an asymmetry that the structure's symmetry forbids. Where it makes a site's atoms differ, the largest is given. An NQR line leaves out the hyperfine field of that order, which would split it.", "The remaining notes are on the crystal's structure and ground state.", "r²SCAN can make the volume of a compound of divalent Eu 5% too small."], "caution": "Some of these results are doubtful; see the notes after them.", "structure": {"cell": {"a": 4.983, "c": 17.763}, "sites": [["Ba", "4e", 0, 0, 0.1677], ["Eu", "4c", 0, 0.5, 0], ["Sb", "4e", 0, 0, 0.3709], ["O", "2a", 0, 0, 0]], "relaxed_in": "r²SCAN+rVV10", "starting_structure": "a calculated one, made by putting other elements into a structure from the Materials Project or the Crystallography Open Database and relaxing it with the learned potential PET-OMat"}, "values": {"sites": {"Ba": {"Vzz_1e21_V_per_m2": 0.68, "asymmetry": 0.0, "isotope": "137Ba", "quadrupole_coupling_size_MHz": 3.86, "highest_NQR_line_MHz": 1.93}, "Eu": {"Vzz_1e21_V_per_m2": -19.3, "asymmetry": 0.06, "isotope": "151Eu", "quadrupole_coupling_size_MHz": 421, "highest_NQR_line_MHz": 126}, "Sb": {"Vzz_1e21_V_per_m2": -0.74, "asymmetry": 0.0, "Vzz_axis": "along c (towards a neighbouring Ba)", "isotope": "121Sb", "quadrupole_coupling_size_MHz": 9.67, "highest_NQR_line_MHz": 2.9}, "O": {"Vzz_1e21_V_per_m2": 2.28, "asymmetry": 0.0, "isotope": "17O", "quadrupole_coupling_size_MHz": 1.41, "highest_NQR_line_MHz": 0.423}}}, "ground_state": {"method": "r²SCAN+rVV10", "program": "dft", "energy_above_hull_meV_per_atom": 0, "magnetic_order": "ferromagnetic", "kind_of_order_is_decided_in_this_method": false}, "notes_on_the_results": {"notes": ["By Löwdin's projections, Sb's p orbital along the axis of Vzz holds 1.33 electrons, and the two across it 1.30 each on average. These counts move charge from anions to cations, so they compare only between sites with like neighbours, and to about 0.03 electron. In our tests an imbalance of under 0.2 electron followed the gradient poorly.", "At Ba, Eu and O, a coarser mesh of k-points may change the gradient by up to a quarter, or by 0.04 × 10²¹ V/m² where it is small.", "The remaining notes are on the crystal's structure and ground state.", "The magnetic order is undecided, since the lowest states are too close to rank with confidence.", "r²SCAN puts europium's filled 4f states too high, which often closes a gap, and then makes its magnetic order unreliable. In that functional the crystal's electrons nearly fill whole bands, so the real one may well be a semiconductor.", "Spin–orbit coupling takes the ground state's density of states at the Fermi level from 0.10 to 0.76 per eV per atom. So large a change may come from a sharp peak, and is then unreliable.", "r²SCAN+rVV10 can choose the wrong magnetic order in a metal."]}, "run_times": {"this_property": ["r²SCAN+rVV10 single point with electric field gradients, 2 runs (7 atoms, spin-polarised): 73 s (972 k-points) and 1.7 min (1,728 k-points) on 16 vCPUs (Intel Xeon).", "r²SCAN+rVV10 single point (7 atoms, 392 k-points, spin-polarised): 29 s on 16 vCPUs (Intel Xeon).", "Together these used 55 vCPU-minutes."]}}